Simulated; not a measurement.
{"formula": "C9H6Br2Cl2N4O2", "space_group": "P-1", "property": "electric field gradients and quadrupole couplings", "method": {"name": "r²SCAN+rVV10", "program": "dft", "known_error": "In our tests on 74 crystals, 83 quadrupole couplings of various elements lay typically 10% from the measured ones, and within 25% four times in five, though small ones can be far off."}, "notes": ["The gradients are for atoms at rest. Vzz is the tensor's principal value of largest size. A coupling is the size of eQVzz/h, for the isotope's tabulated quadrupole moment Q (Stone, IAEA, INDC(NDS)-0833, 2021). A site's number counts its element's sites in the structure's order.", "Our tests had no ²H, and no ¹⁴N in a molecule. Where water or a CH₃, NH₃ or NH₄ group turns, a measured coupling is an average, and can be far smaller."], "caution": "Some of these results are doubtful; see the notes after them.", "structure": {"cell": {"a": 6.832, "b": 8.559, "c": 10.973, "alpha": 99.58, "beta": 99.73, "gamma": 94.57}, "sites": [["C", "2i", -0.0023, 0.1143, 0.3665], ["C", "2i", 0.0861, 0.5393, 0.7594], ["C", "2i", 0.0912, 0.5301, 0.229], ["C", "2i", 0.1443, 0.0271, 0.1847], ["C", "2i", 0.1473, 0.6797, 0.8645], ["C", "2i", 0.1528, 0.4398, 0.1152], ["C", "2i", 0.1497, 0.1316, 0.2995], ["C", "2i", 0.1602, 0.0019, 0.6827], ["C", "2i", 0.1665, 0.0991, 0.8008], ["H", "2i", 0.0067, 0.2264, -0.0124], ["H", "2i", 0.0025, 0.1911, 0.4562], ["H", "2i", 0.2904, 0.9552, 0.0395], ["H", "2i", 0.3198, 0.2883, 0.9344], ["H", "2i", 0.4182, 0.1113, 0.1538], ["H", "2i", 0.4312, 0.2311, 0.8068], ["O", "2i", 0.2953, 0.7755, 0.885], ["O", "2i", 0.3042, 0.4669, 0.0745], ["N", "2i", -0.0013, 0.6811, 0.9358], ["N", "2i", 0.0141, 0.0826, 0.8626], ["N", "2i", 0.2933, 0.035, 0.1192], ["N", "2i", 0.3228, 0.2085, 0.8554], ["Br", "2i", 0.2312, 0.4816, 0.6352], ["Br", "2i", 0.2504, 0.7012, 0.3324], ["Cl", "2i", 0.3507, 0.0286, 0.5998], ["Cl", "2i", 0.3492, 0.2777, 0.3545]], "relaxed_in": "r²SCAN+rVV10", "starting_structure": "a measured one from the Crystallography Open Database"}, "values": {"sites": {"C1": {"Vzz_1e21_V_per_m2": 2.92, "asymmetry": 0.13}, "C2": {"Vzz_1e21_V_per_m2": -2.49, "asymmetry": 0.65}, "C3": {"Vzz_1e21_V_per_m2": -2.55, "asymmetry": 0.56}, "C4": {"Vzz_1e21_V_per_m2": 2.06, "asymmetry": 0.67}, "C5": {"Vzz_1e21_V_per_m2": 3.26, "asymmetry": 0.46}, "C6": {"Vzz_1e21_V_per_m2": 3.3, "asymmetry": 0.47}, "C7": {"Vzz_1e21_V_per_m2": 3.75, "asymmetry": 0.08}, "C8": {"Vzz_1e21_V_per_m2": 3.88, "asymmetry": 0.06}, "C9": {"Vzz_1e21_V_per_m2": 2.1, "asymmetry": 0.66}, "H1": {"Vzz_1e21_V_per_m2": 1.83, "asymmetry": 0.31, "isotope": "2H", "quadrupole_coupling_size_MHz": 0.127, "highest_NQR_line_MHz": 0.105}, "H2": {"Vzz_1e21_V_per_m2": 2.83, "asymmetry": 0.06, "isotope": "2H", "quadrupole_coupling_size_MHz": 0.195, "highest_NQR_line_MHz": 0.149}, "H3": {"Vzz_1e21_V_per_m2": 3.44, "asymmetry": 0.2, "isotope": "2H", "quadrupole_coupling_size_MHz": 0.238, "highest_NQR_line_MHz": 0.19}, "H4": {"Vzz_1e21_V_per_m2": 3.34, "asymmetry": 0.19, "isotope": "2H", "quadrupole_coupling_size_MHz": 0.231, "highest_NQR_line_MHz": 0.184}, "H5": {"Vzz_1e21_V_per_m2": 3.6, "asymmetry": 0.18, "isotope": "2H", "quadrupole_coupling_size_MHz": 0.249, "highest_NQR_line_MHz": 0.198}, "H6": {"Vzz_1e21_V_per_m2": 3.73, "asymmetry": 0.17, "isotope": "2H", "quadrupole_coupling_size_MHz": 0.258, "highest_NQR_line_MHz": 0.205}, "O1": {"Vzz_1e21_V_per_m2": -15.2, "asymmetry": 0.01, "isotope": "17O", "quadrupole_coupling_size_MHz": 9.44, "highest_NQR_line_MHz": 2.83}, "O2": {"Vzz_1e21_V_per_m2": -14.9, "asymmetry": 0.01, "isotope": "17O", "quadrupole_coupling_size_MHz": 9.25, "highest_NQR_line_MHz": 2.77}, "N1": {"Vzz_1e21_V_per_m2": -6.07, "asymmetry": 0.51, "isotope": "14N", "quadrupole_coupling_size_MHz": 3.0, "highest_NQR_line_MHz": 2.63}, "N2": {"Vzz_1e21_V_per_m2": 5.81, "asymmetry": 0.95, "isotope": "14N", "quadrupole_coupling_size_MHz": 2.87, "highest_NQR_line_MHz": 2.83}, "N3": {"Vzz_1e21_V_per_m2": -8.36, "asymmetry": 0.27, "isotope": "14N", "quadrupole_coupling_size_MHz": 4.13, "highest_NQR_line_MHz": 3.38}, "N4": {"Vzz_1e21_V_per_m2": -8.27, "asymmetry": 0.28, "isotope": "14N", "quadrupole_coupling_size_MHz": 4.09, "highest_NQR_line_MHz": 3.35}, "Br1": {"Vzz_1e21_V_per_m2": 79.2, "asymmetry": 0.16, "isotope": "79Br", "quadrupole_coupling_size_MHz": 591, "highest_NQR_line_MHz": 297}, "Br2": {"Vzz_1e21_V_per_m2": 78.7, "asymmetry": 0.14, "isotope": "79Br", "quadrupole_coupling_size_MHz": 587, "highest_NQR_line_MHz": 295}, "Cl1": {"Vzz_1e21_V_per_m2": 35.3, "asymmetry": 0.02, "Vzz_axis": "towards a neighbouring C", "isotope": "35Cl", "quadrupole_coupling_size_MHz": 69.7, "highest_NQR_line_MHz": 34.8}, "Cl2": {"Vzz_1e21_V_per_m2": 34.8, "asymmetry": 0.07, "Vzz_axis": "towards a neighbouring C", "isotope": "35Cl", "quadrupole_coupling_size_MHz": 68.8, "highest_NQR_line_MHz": 34.4}}}, "ground_state": {"method": "r²SCAN+rVV10", "program": "dft", "energy_above_hull_meV_per_atom": 217, "magnetic_order": "none"}, "notes_on_the_results": {"notes": ["By Löwdin's projections, Cl1's p orbital along the axis of Vzz holds 1.28 electrons, and the two across it 1.94 each on average; Cl2's p orbital along the axis of Vzz holds 1.28 electrons, and the two across it 1.93 each on average. These counts move charge from anions to cations, so they compare only between sites with like neighbours, and to about 0.03 electron. In our tests such counts followed large changes of a gradient, but not always those of about 10%.", "Where the asymmetry is near 1, Vzz's sign and axis say little.", "The remaining notes are on the crystal's structure and ground state.", "In our tests on crystals of molecules, so narrow a gap in r²SCAN+rVV10 was typically 25 to 40% narrower than HSE06's, which may itself be too narrow."]}, "run_times": {"this_property": ["r²SCAN+rVV10 single point with electric field gradients (50 atoms, 72 k-points): 32 s on 16 vCPUs (Intel Xeon).", "r²SCAN+rVV10 single point (50 atoms, 72 k-points): 57 s on 16 vCPUs (Intel Xeon).", "Together these used 24 vCPU-minutes."]}}